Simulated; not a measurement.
{"formula": "Bi5Ir2O12", "space_group": "C2/m", "property": "electronic permittivity and Born charges", "method": {"name": "HSE06 perturbation theory, with the ions held, on the structure from r²SCAN, in its magnetic order and averaged over that order's domains", "program": "dft", "known_error": "In our tests of HSE06 on 15 magnetic insulators, beside four in which it gave no value or didn't finish, the electronic permittivity was typically 6% from the measured one, and no crystal's mean error was much over 10%, except in two compounds of Eu, whose values were 20 and 51% too high, but no tested crystal had a moment on a 4d or 5d metal."}, "notes": ["HSE06, or a U, can also open a gap in a crystal that is really a metal, and an insulator's response then doesn't apply to it.", "The structure's stability wasn't tested in HSE06.", "The remaining notes are on the crystal's structure and ground state.", "Without a U, r²SCAN can turn an insulating oxide or halide with moments into a metal.", "r²SCAN can give a metal moments that are too large, or that the real one lacks, and can choose the wrong order."], "caution": "Some of these results are doubtful; see the notes after them.", "structure": {"cell": {"a": 12.684, "b": 6.152, "c": 7.361, "beta": 106.81}, "sites": [["Bi", "2a", 0, 0, 0], ["Bi", "4i", 0.3014, 0, 0.1448], ["Bi", "4i", 0.3042, 0, 0.6654], ["Ir", "4h", 0, 0.2477, 0.5], ["O", "4i", 0.0021, 0, 0.3296], ["O", "4i", 0.4967, 0, 0.675], ["O", "8j", 0.1533, 0.2459, 0.0842], ["O", "8j", 0.1617, 0.2646, 0.5853]], "relaxed_in": "r²SCAN", "starting_structure": "a calculated one from the Alexandria database"}, "values": {"electronic_permittivity": null, "refractive_index": null, "principal_refractive_indices": null, "birefringence": null, "reflectance_below_the_gap": null, "electronic_polarisability_Å3_per_formula_unit": null, "electronic_permittivity_tensor": null, "born_charges_e": null}, "ground_state": {"method": "r²SCAN", "program": "dft", "energy_above_hull_meV_per_atom": 47, "magnetic_order": "antiferromagnetic"}, "notes_on_the_results": {"notes": ["The numbers that follow are only as calculated, and are too unsure to count as results. The response to a field didn't converge with the k-points of our usual mesh, and a run on a finer one gave no result.", "Electronic permittivity ε∞, with the ions held: 61.86 along b, and from 9.05 to 15.73 in the plane of a and c, with a mean of 28.88. Well below the gap and above the vibrations, the mean gives a refractive index of 5.374, and the birefringence is 4.856.", "Born charges in e, as means over directions, with their range over an element's sites: Bi +4.42 to +6.88, Ir +3.03, O −9.41 to +4.61.", "The crystal has no gap in r²SCAN, and a separate run found one of 0.14 eV in HSE06. In our tests on eight semiconductors of Ru or Ir, HSE06's gaps were 0.3 eV wider than measured on average, and r²SCAN's were the nearer in six. Spin–orbit coupling, which is left out, may narrow or close this gap. In our tests on 266 insulators with bismuth, it took 0.45 eV off the gap in the median, and up to 1.7.", "Where the gap without exact exchange is narrow or closed, as it is here, HSE06's electronic permittivity can be far off.", "The remaining notes are on the crystal's structure and ground state.", "The moments vanish in a run with spin–orbit coupling, so the magnetic order that is given may exist only without it."]}, "run_times": {"this_property": ["HSE06 single point (38 atoms, 18 k-points, spin-polarised): 2.1 min on 16 vCPUs (AMD EPYC).", "HSE06 DFPT permittivity and Born charges with their ground state (38 atoms, 18 k-points, spin-polarised): 3.1 h on 32 vCPUs (AMD EPYC).", "PBEsol+U single point, 7 runs (38 atoms, spin-polarised): from 8 s (18 k-points) to 87 s (168 k-points) on 16 vCPUs (AMD EPYC), summing to 2.8 min.", "PBEsol+U search for the lowest filling of the orbitals (38 atoms, 4 k-points, spin-polarised, light settings): 52 s on 4 vCPUs (AMD EPYC).", "PBEsol+U single point with band energies, 3 runs (38 atoms, 168 k-points, spin-polarised): from 71 s (bands at 30 k-points) to 2.5 min (bands at 74 k-points) on 16 vCPUs (AMD EPYC), summing to 6.2 min.", "HSE06 DFPT permittivity and Born charges with their ground state, out of memory (38 atoms, 75 k-points, spin-polarised): 15 h on 32 vCPUs (AMD EPYC).", "Together these used 578 vCPU-hours."]}}